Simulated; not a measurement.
{"formula": "NiP2O6", "space_group": "C2/c", "property": "phonon spectrum", "method": {"name": "harmonic phonons by finite displacements in r²SCAN+U", "program": "The DFT code for the forces and phonopy 4.13 for the interpolation, with our own scripts for the force constants and sums", "known_error": "In our tests of r²SCAN on magnetic insulators, mostly with a U, the highest optical frequency at Γ, without any longitudinal shift, was typically 1% from the measured one and at worst 35% (17 crystals), and the entropy, which lacks the spins' part, up to 22% too low (4)."}, "notes": ["The force constants are from frozen waves at 6 distinct wavevectors, on a superlattice that is at least 14 Å across.", "The LO–TO splitting is from Born charges and ε∞ found by perturbation theory with PBEsol+U, on the crystal as relaxed in PBEsol+U, with a U of 6.2 eV on Ni, so the longitudinal modes and the highest frequency are less sure than the rest.", "The optical frequencies at Γ are without the shift of the longitudinal modes.", "The sums over the modes are given whether or not the crystal survives to each temperature, and leave out anharmonicity, thermal expansion and the spins' part.", "An instability between the calculated wavevectors could be missed, as could a weak one to a uniform strain.", "The Debye temperature is that of a Debye spectrum with the same mean frequency, and can lie far from the usual one, which rests on the sound waves.", "The dispersion's lines are in the reciprocal axes of the conventional cell, and run from Γ up to the wave that doubles the primitive cell. A point with * is interpolated, which is least sure for the lowest branches, and can make a real mode imaginary. At ζ = 0 the longitudinal modes have their shift for that direction. Only the lowest and the highest modes are listed, and … stands for the rest.", "Wavevectors q are in the reciprocal axes of the conventional cell.", "The remaining notes are on the crystal's structure and ground state.", "In our tests on oxides of divalent Mn or Ni, the gap in r²SCAN with a U was mostly too narrow, by up to 1.8 eV.", "r²SCAN+U can choose the wrong magnetic order, or give one to a crystal that really has none."], "values": {"has_imaginary_modes": false, "highest_frequency_cm-1": 1383, "optical_frequencies_at_gamma_cm-1": [82, 94, 104, 105, 112, 114, 138, 138, 147, 148, 168, 168, 171, 183, 187, 187, 190, 196, 199, 201, 206, 220, 225, 226, 231, 231, 233, 239, 248, 249, 252, 267, 275, 287, 290, 298, 312, 322, 328, 331, 336, 345, 348, 350, 352, 374, 376, 386, 392, 402, 410, 412, 419, 436, 446, 449, 453, 458, 460, 492, 493, 505, 518, 532, 535, 547, 567, 569, 571, 580, 587, 596, 603, 657, 676, 705, 708, 733, 734, 786, 811, 915, 915, 997, 1009, 1013, 1025, 1036, 1039, 1063, 1073, 1079, 1097, 1107, 1109, 1128, 1148, 1285, 1289, 1290, 1297, 1297, 1322, 1339, 1342], "highest_longitudinal_frequency_at_gamma_cm-1": 1375, "frequencies_at_zone_boundary_cm-1": {"q = (1, 0, 0)": [61, 86, 93, 104, 107, 109, 113, 118, 126, 129, 137, 146, 150, 155, 160, 163, 178, 182, 183, 188, 192, 205, 208, 217, 221, 221, 221, 226, 228, 234, 242, 246, 249, 264, 264, 269, 275, 292, 295, 297, 320, 336, 340, 344, 348, 353, 355, 361, 369, 375, 394, 394, 403, 409, 410, 416, 440, 442, 443, 445, 453, 460, 485, 493, 512, 519, 533, 549, 552, 560, 566, 574, 583, 594, 596, 603, 665, 672, 701, 715, 731, 756, 779, 805, 915, 916, 992, 1009, 1027, 1033, 1049, 1063, 1072, 1098, 1100, 1102, 1107, 1110, 1121, 1146, 1280, 1282, 1294, 1301, 1302, 1313, 1329, 1383], "q = (0, 0, 1/2)": [66, 66, 78, 78, 87, 87, 114, 114, 116, 116, 131, 131, 160, 160, 168, 168, 175, 175, 186, 186, 202, 202, 211, 211, 216, 216, 231, 231, 240, 240, 245, 245, 260, 260, 267, 267, 288, 288, 296, 296, 329, 329, 338, 338, 345, 345, 356, 356, 366, 366, 393, 393, 409, 409, 414, 414, 444, 444, 448, 448, 460, 460, 499, 499, 518, 518, 533, 533, 566, 566, 569, 569, 585, 585, 600, 600, 668, 668, 711, 711, 733, 733, 799, 799, 915, 915, 1012, 1012, 1026, 1026, 1042, 1042, 1069, 1069, 1094, 1094, 1108, 1108, 1140, 1140, 1285, 1285, 1300, 1300, 1323, 1323, 1353, 1353], "q = (1/2, 1/2, 1/2)": [69, 81, 84, 97, 97, 99, 103, 107, 122, 125, 132, 141, 151, 158, 159, 171, 176, 178, 184, 196, 202, 206, 207, 215, 218, 221, 225, 230, 231, 236, 240, 240, 248, 251, 263, 270, 275, 291, 296, 307, 326, 334, 339, 344, 351, 353, 354, 357, 372, 383, 385, 390, 404, 406, 406, 412, 438, 439, 446, 455, 456, 458, 503, 507, 512, 522, 527, 535, 554, 562, 573, 573, 586, 589, 601, 601, 664, 664, 707, 710, 732, 745, 794, 800, 915, 915, 1001, 1007, 1030, 1031, 1045, 1065, 1070, 1074, 1088, 1092, 1111, 1120, 1127, 1142, 1288, 1289, 1297, 1302, 1308, 1317, 1332, 1375], "q = (1/2, 1/2, 0)": [74, 82, 82, 98, 100, 104, 106, 112, 114, 126, 136, 142, 144, 159, 164, 169, 174, 181, 185, 188, 195, 198, 205, 208, 217, 218, 224, 227, 235, 236, 243, 252, 253, 258, 263, 266, 279, 292, 294, 302, 326, 326, 342, 343, 346, 354, 357, 363, 378, 379, 384, 391, 404, 411, 412, 414, 434, 442, 444, 453, 456, 457, 494, 498, 515, 523, 530, 534, 559, 570, 571, 573, 583, 591, 598, 602, 659, 671, 702, 711, 728, 749, 796, 801, 915, 915, 996, 1001, 1022, 1036, 1056, 1065, 1068, 1073, 1088, 1102, 1114, 1121, 1137, 1141, 1287, 1287, 1290, 1296, 1316, 1321, 1323, 1372], "q = (1, 0, 1/2)": [78, 78, 84, 84, 107, 107, 126, 126, 132, 132, 146, 146, 154, 154, 166, 166, 176, 176, 182, 182, 194, 194, 201, 201, 225, 225, 225, 225, 231, 231, 234, 234, 261, 261, 270, 270, 285, 285, 299, 299, 331, 331, 342, 342, 348, 348, 355, 355, 374, 374, 392, 392, 404, 404, 412, 412, 440, 440, 447, 447, 455, 455, 497, 497, 524, 524, 529, 529, 555, 555, 569, 569, 590, 590, 598, 598, 665, 665, 710, 710, 740, 740, 796, 796, 916, 916, 1009, 1009, 1021, 1021, 1066, 1066, 1076, 1076, 1097, 1097, 1108, 1108, 1132, 1132, 1283, 1283, 1295, 1295, 1315, 1315, 1356, 1356]}, "dispersion_cm-1": {"(ζ, 0, 0)": {"ζ = 0": [0, 0, 0, 82, 94, 104, 106, 112, 114, 138, 138, 147, 148, 168, 170, 171, 186, "…", 1297, 1300, 1322, 1339, 1342], "ζ = 1/2*": [46, 58, 79, 84, 94, 104, 109, 118, 119, 126, 133, 147, 152, 161, 168, "…", 1301, 1306, 1313, 1325, 1371], "ζ = 1": [61, 86, 93, 104, 107, 109, 113, 118, 126, 129, 137, 146, 150, 155, 160, "…", 1301, 1302, 1313, 1329, 1383]}, "(0, ζ, 0)": {"ζ = 0": [0, 0, 0, 82, 94, 104, 105, 112, 114, 138, 138, 148, 148, 168, 168, 171, 183, "…", 1294, 1297, 1297, 1322, 1342, 1375], "ζ = 1/2*": [74, 79, 88, 98, 101, 103, 110, 111, 120, 129, 142, 143, 146, 156, 157, "…", 1296, 1304, 1322, 1330, 1378], "ζ = 1": [61, 86, 93, 104, 107, 109, 113, 118, 126, 129, 137, 146, 150, 155, 160, "…", 1301, 1302, 1313, 1329, 1383]}, "(0, 0, ζ)": {"ζ = 0": [0, 0, 0, 82, 94, 104, 106, 112, 114, 138, 138, 147, 149, 168, 170, 171, 184, "…", 1297, 1322, 1339, 1342, 1353], "ζ = 1/4*": [34, 45, 54, 86, 88, 102, 103, 109, 120, 125, 135, 142, 154, 162, 170, "…", 1299, 1321, 1331, 1349, 1353], "ζ = 1/2": [66, 66, 78, 78, 87, 87, 114, 114, 116, 116, 131, 131, 160, 160, 168, 168, 175, 175, 186, 186, 202, 202, 211, 211, 216, 216, 231, 231, 240, 240, "…", 1140, 1140, 1285, 1285, 1300, 1300, 1323, 1323, 1353, 1353]}}, "density_of_states": {"bin_width_cm-1": 100, "percent_of_modes": [5, 15, 17, 12, 10, 11, 3, 5, 1, 2, 8, 4, 3, 4]}, "mean_frequency_cm-1": 528, "mean_frequency_by_element_cm-1": {"Ni": 219, "P": 645, "O": 540}, "debye_temperature_of_the_mean_frequency_K": 1013, "widest_gap_cm-1": 130, "branch_groups": [{"branches": 56, "range_cm-1": [0, 419], "kinetic_energy_percent": {"O": 65, "Ni": 21, "P": 14}}, {"branches": 6, "range_cm-1": [434, 462], "kinetic_energy_percent": {"O": 68, "P": 30}}, {"branches": 14, "range_cm-1": [485, 603], "kinetic_energy_percent": {"O": 76, "P": 22}}, {"branches": 2, "range_cm-1": [657, 676], "kinetic_energy_percent": {"O": 52, "P": 48}}, {"branches": 2, "range_cm-1": [701, 715], "kinetic_energy_percent": {"P": 63, "O": 37}}, {"branches": 2, "range_cm-1": [728, 756], "kinetic_energy_percent": {"O": 51, "P": 49}}, {"branches": 2, "range_cm-1": [779, 811], "kinetic_energy_percent": {"P": 71, "O": 29}}, {"branches": 2, "range_cm-1": [914, 916], "kinetic_energy_percent": {"O": 87, "P": 13}}, {"branches": 14, "range_cm-1": [992, 1150], "kinetic_energy_percent": {"O": 77, "P": 23}}, {"branches": 8, "range_cm-1": [1280, 1383], "kinetic_energy_percent": {"O": 61, "P": 39}}], "zero_point_energy_meV_per_atom": 98.2, "vibrational_free_energy_meV_per_atom": {"50 K": 98, "100 K": 97, "200 K": 90, "298 K": 78, "600 K": 9, "1000 K": -133}, "vibrational_entropy_J_per_K_mol_atoms": {"50 K": 0.8, "100 K": 3.4, "200 K": 9.6, "298 K": 15.1, "600 K": 28.1, "1000 K": 39.5}, "isochoric_heat_capacity_J_per_K_mol_atoms": {"50 K": 2.0, "100 K": 6.0, "200 K": 12.0, "298 K": 15.7, "600 K": 21.1, "1000 K": 23.3}, "isochoric_specific_heat_at_298_K_J_per_g_K": 0.652, "mean_on_site_force_constant_N_per_m": {"Ni": 196, "P": 1039, "O": 403}, "rms_displacement_along_one_axis_at_298_K_Å": {"Ni": 0.072, "P": 0.07, "O": 0.097}, "rms_displacement_along_one_axis_at_0_K_Å": {"Ni": 0.04, "P": 0.04, "O": 0.058}, "rms_displacement_by_axis_at_298_K_Å": {"Ni": {"a": 0.074, "b": 0.071, "c": 0.073}, "P": {"a": 0.071, "b": 0.068, "c": 0.074}, "O": {"a": 0.095, "b": 0.098, "c": 0.096}}}, "structure": {"cell": {"a": 11.643, "b": 8.23, "c": 9.891, "beta": 118.56}, "sites": [["Ni", "4c", 0.25, 0.25, 0], ["Ni", "4e", 0, 0.5569, 0.25], ["P", "8f", 0.0104, 0.2392, 0.4773], ["P", "8f", 0.1974, 0.0081, 0.6977], ["O", "8f", 0.0334, 0.3826, 0.4057], ["O", "8f", 0.0485, 0.2576, 0.9164], ["O", "8f", 0.0753, 0.1089, 0.1522], ["O", "8f", 0.146, 0.1451, 0.5674], ["O", "8f", 0.2002, 0.4158, 0.823], ["O", "8f", 0.2346, 0.0755, 0.8505]], "relaxed_in": "r²SCAN+U (U = 2.4 eV on Ni)", "starting_structure": "a calculated one from the Materials Project"}, "ground_state": {"method": "r²SCAN+U", "program": "dft", "energy_above_hull_meV_per_atom": 0, "magnetic_order": "antiferromagnetic"}, "notes_on_the_results": {"notes": ["The zone's boundary is listed only where a wave doubles the cell. The softest mode there has 76% of its kinetic energy on O and 22% on Ni. O moves furthest.", "The forces are those of its calculated antiferromagnetic order at 0 K."]}, "run_times": {"this_property": ["r²SCAN+U single point, 253 runs (spin-polarised): from 44 s (72 atoms, 16 k-points) to 2.4 min (144 atoms, 8 k-points) on 16 vCPUs, summing to 5.9 h.", "PBEsol+U single point, 2 runs (72 atoms, spin-polarised): 19 s (18 k-points) and 46 s (60 k-points) on 16 vCPUs (AMD EPYC).", "PBEsol+U relaxation (72 atoms, 18 k-points, spin-polarised, 7 steps): 51 s on 16 vCPUs (AMD EPYC).", "PBEsol+U single point with band energies, 2 runs (72 atoms, 60 k-points, spin-polarised): 55 s (bands at 11 k-points) and 2.3 min (bands at 60 k-points) on 16 vCPUs (AMD EPYC).", "PBEsol+U DFPT permittivity and Born charges with their ground state (72 atoms, 18 k-points, further k-points of its own for the field's response, spin-polarised): 2.8 min on 16 vCPUs (AMD EPYC).", "phonopy, phonon spectrum and thermal properties from given force constants (36 atoms): 21 s on 4 vCPUs (AMD EPYC).", "phonopy, phonon density of states from given force constants (36 atoms): 24 s on 4 vCPUs (Intel Xeon).", "phonopy, phonon dispersion from given force constants (36 atoms): 3 s on 4 vCPUs (AMD EPYC).", "Together these used 96 vCPU-hours."]}}